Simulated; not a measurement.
{"formula": "CsCoHfS3", "space_group": "P2_1/m", "property": "relaxed structure and formation energy", "method": {"name": "r²SCAN", "program": "dft", "known_error": "On compounds other than oxides and halides in our tests, it missed measured formation enthalpies by 0.06 eV per atom and volumes by 1.6% on average. Its competing phases and elements may have used any of our builds. Put on one zero, their energies agreed within 0.13 meV per atom in nine of ten, but about one magnetic run in fifty ended in another state."}, "notes": ["A learned potential took the relaxation's first steps, and DFT finished it. No distortion of lower symmetry was looked for, except any that an order of spins or orbitals brings, so the crystal may be unstable against one.", "The values with spin–orbit coupling rest on a further run, with no atom moved and the spins started along c. All the others leave it out.", "The hull is built from a list of measured and predicted phases of these elements, in the same method. Most of those were relaxed by a learned potential and then loosely by DFT, which in a few left the potential's cell as it was.", "In our tests the cohesive energies of 22 transition metals missed by 0.4 eV per atom on average, and a compound carries its elements' errors in proportion.", "A label such as S1 counts that element's sites, in the structure's order.", "Our list of phases has no other structure of this formula, so none was compared.", "r²SCAN's large moments can open a gap in a chalcogenide or pnictide of Fe, Co or Ni that is really a metal, as FeSe is, though a real gap may also be over twice as wide.", "r²SCAN can choose the wrong magnetic order, or give one to a crystal that really has none."], "values": {"formation_energy_eV_per_atom": -1.438, "energy_above_hull_meV_per_atom": 0, "cohesive_energy_eV_per_atom": 4.88, "band_gap_eV": 0.71, "gap_is_direct": false, "least_direct_gap_eV": 0.81, "density_g_per_cm3": 5.26, "volume_Å3_per_atom": 24.54, "magnetic_order": "antiferromagnetic", "kind_of_order_is_decided_in_this_method": true, "net_moment_μB_per_formula_unit": 0.0, "formation_energy_with_spin_orbit_eV_per_atom": -1.436, "band_gap_with_spin_orbit_eV": 0.7, "dimensions_of_bonding": 3, "is_polar": false, "nearest_neighbours_Å": {"Co–S": 2.29, "Hf–S": 2.5, "Cs–S": 3.45}, "neighbours": {"Cs": "7 S (2 at 3.45, 3 at 3.53 and 2 at 3.54 Å)", "Co": "4 S (1 at 2.29 and 3 at 2.35 Å), 2 Co at 2.67 Å and 2 Hf at 2.97 Å [CoS₄ tetrahedron]", "Hf": "6 S at 2.50 to 2.63 Å and 2 Co at 2.97 Å [HfS₆ octahedron, angles 82 to 98°]", "S1": "1 Co at 2.29 Å, 2 Hf at 2.56 Å and 3 Cs (1 at 3.53 and 2 at 3.54 Å)", "S2": "3 Hf (2 at 2.59 and 1 at 2.63 Å) and 2 Cs at 3.45 Å", "S3": "3 Co at 2.35 Å, 1 Hf at 2.50 Å and 2 Cs at 3.53 Å"}, "shortest_distances_of_other_pairs_Å": {"Cs–Cs": 3.72, "Hf–Hf": 3.72}, "lowest_mixture_of_other_formulas": [{"formula": "Cs2HfS3", "space_group": "Cmcm", "share_of_atoms": 0.429, "formation_energy_eV_per_atom": -1.77, "structure_is_by_analogy": true}, {"formula": "CsHf4S8", "space_group": "R-3m", "share_of_atoms": 0.309, "formation_energy_eV_per_atom": -1.852, "structure_is_from": "Alexandria"}, {"formula": "CoS", "space_group": "F-43m", "share_of_atoms": 0.191, "formation_energy_eV_per_atom": -0.51, "structure_is_from": "our own calculations"}, {"formula": "Co", "share_of_atoms": 0.071}], "energy_above_that_mixture_meV_per_atom": -9}, "structure": {"cell": {"a": 9.097, "b": 3.723, "c": 9.681, "beta": 116.1}, "sites": [["Cs", "2e", 0.2345, 0.25, 0.2561], ["Co", "2e", 0.0796, 0.25, 0.6058], ["Hf", "2e", 0.6869, 0.25, 0.1613], ["S", "2e", 0.1312, 0.25, 0.8594], ["S", "2e", 0.52, 0.25, 0.8596], ["S", "2e", 0.7962, 0.25, 0.4473]], "relaxed_in": "r²SCAN", "before_relaxation": {"source": "a calculated one from the Alexandria database", "space_group": "P2_1/m", "cell": {"a": 9.186, "b": 3.695, "c": 9.656, "beta": 116.88}, "sites": [["Cs", "2e", 0.2265, 0.25, 0.252], ["Co", "2e", 0.0844, 0.25, 0.5977], ["Hf", "2e", 0.686, 0.25, 0.1617], ["S", "2e", 0.1319, 0.25, 0.854], ["S", "2e", 0.5217, 0.25, 0.8572], ["S", "2e", 0.8083, 0.25, 0.4562]]}}, "notes_on_the_results": {"notes": ["Through its 4 S, Co shares edges with 2 Co and 2 Hf, and corners with 2 Co (Co–S–Co 105°) and 1 Hf. Through its 6 S, Hf shares edges with 2 Co and 4 Hf, and a corner with 1 Co. That count leaves out Cs.", "The formation energy is relative to bcc Cs, ferromagnetic fcc Co (lower in r²SCAN than its usual form), hcp Hf and orthorhombic S₈.", "Against the structure on which the magnetic orders were first compared, the lowest one's relaxation shifts atoms by up to 0.10 Å.", "The band gap is indirect, from a point near k = (0.04, 0.09, −0.01) to the zone-boundary point k = (0, 0, 0.5). The least direct gap lies at the zone-boundary point k = (0, 0, 0.5). Here k is in the reciprocal axes of the conventional cell."]}, "run_times": {"relaxation_and_ground_state": ["The learned potential PET-OMat, first guess at the structure, which DFT may not use (12 atoms): 13 s on 4 vCPUs (Intel Xeon).", "r²SCAN single point, 6 runs (12 atoms): from 10 s (40 k-points, light settings) to 27 s (40 k-points, spin-polarised, light settings) on 4 vCPUs (Intel Xeon), summing to 1.9 min.", "r²SCAN single point, 10 runs (spin-polarised): from 13 s (24 atoms, 24 k-points, light settings) to 35 s (12 atoms, 160 k-points) on 16 vCPUs (Intel Xeon), summing to 3.8 min.", "r²SCAN relaxation, 2 runs (12 atoms, spin-polarised, 6 steps): 41 s (72 k-points) and 76 s (144 k-points) on 16 vCPUs (Intel Xeon).", "r²SCAN single point with band energies, 3 runs (12 atoms, 140 k-points, spin-polarised): from 44 s (bands at 42 k-points) to 60 s (bands at 149 k-points) on 16 vCPUs (Intel Xeon), summing to 2.6 min.", "r²SCAN single point with band energies (12 atoms, 40 k-points, bands at 15 k-points, spin-polarised): 48 s on 4 vCPUs (Intel Xeon).", "r²SCAN+SOC single point with band energies (12 atoms, 40 k-points, bands at 15 k-points): 50 s on 16 vCPUs (Intel Xeon).", "Together these used 2.6 vCPU-hours."]}}